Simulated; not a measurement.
{"material": "Cu(111) on LiNbO₃(11−20) (lithium niobate structure)", "family": "metal films on oxides and halides", "design": {"metal": "Cu(111)", "substrate": "LiNbO3(11-20)"}, "interface": "Cu(111) on LiNbO₃(11−20) (lithium niobate structure)", "metal_structure": "fcc", "model": "A clean film on a clean face, at 0 K. It is strained to a common cell with at least six of its atoms to a layer, and never to a smaller one or a multiple of that, even where the two lattices match, so it usually meets the face at many different sites. The work of adhesion is the work to part them, or twice the metal's surface energy if that is less. The contact angle follows from it by the Young–Dupré equation.", "method": "r²SCAN+rVV10 with PAW at 450 eV, in the DFT code. The learned potential PET-MAD searched for the face's reconstruction and the film's placing, and DFT relaxed the lowest that it found, with the ceramic's lower half held and the film's outer layers rigid. There is no dipole correction. Each material's crystal and surface energy, and an insulator's band edges, were calculated once beforehand, and aren't among this design's timed runs.", "check_against_measurements": {"summary": "The work of adhesion was compared with published wetting, mostly read at second hand (Harding 1970, Ogino 1973, Li 1992, Gladkikh 2015, and others). Nearly all is of liquid drops, whose works were divided by 0.78, the median ratio of the liquids' measured tensions to the calculated surface energies. On 46 pairs, changes were 0.73 J/m² off, against 0.84 for predicting none, but changes of substrate alone were no better than predicting none, and Fe, Co and Ni on silica came out about 1 J/m² too low. So the least change is supported only for a change of metal. A single contact angle, fitted to all pairs, does better, at 0.60. Pairs that reacted in the laboratory were left out, though some are allowed here, such as Ti on MgO. The angle was not scored, and the height and the barrier are unchecked. Three pairs that were found later, on Y₂O₃ and BaTiO₃, were missed by 0.4 to 0.6 J/m², and leave those figures nearly as they are. Only 16 of the listed crystals were compared, so the rest are unchecked, as are films of Sb, Bi and compounds.", "properties": {"work of adhesion": {"bar": "missed, with an error in a change of 0.73 J/m² where at most 0.45 was allowed, and 73% of signs right where 80% were needed", "least_change_taken_as_resolved": "0.8 J/m²"}}, "failed": {"a work of adhesion's change between two substrates": "an error in a change of 0.68 J/m², against a bar of 0.45 and 0.60 for predicting no change"}}, "warnings": ["A barrier below about 1 eV may be no barrier at all, since r²SCAN's Fermi level stops near its own conduction edge, which lies up to 0.8 eV below HSE06's.", "There is no Hubbard U, and no spin unless the metal is a magnet, so electrons that pass to the oxide's cations are poorly described."], "work_of_adhesion_J_per_m2": 0.81, "work_to_part_J_per_m2": 0.81, "work_to_part_before_sides_relax_J_per_m2": 1.05, "work_to_part_by_PET_MAD_J_per_m2": 0.55, "given_back_as_sides_relax_J_per_m2": {"film": 0.03, "ceramic": 0.21}, "contact_angle_degrees": 124, "metal_surface_energy_J_per_m2": 1.85, "ceramic_surface_energy_mean_of_both_faces_J_per_m2": 1.41, "first_layer_above_highest_ceramic_atom_angstrom": 1.79, "first_layer_to_nearest_ceramic_atom": {"Cu–O": {"least_angstrom": 1.99, "mean_angstrom": 2.48, "film_atoms": 15, "film_atoms_near_the_least": 7, "near_means_within_angstrom": 0.35}, "Cu–Li": {"least_angstrom": 2.82, "mean_angstrom": 3.27, "film_atoms": 15, "film_atoms_near_the_least": 6, "near_means_within_angstrom": 0.35}, "Cu–Nb": {"least_angstrom": 2.92, "mean_angstrom": 3.42, "film_atoms": 15, "film_atoms_near_the_least": 7, "near_means_within_angstrom": 0.35}}, "in_the_top_angstrom_of_a_cell_of_the_bare_face": "3 O, 2 Li and 2 Nb", "area_angstrom2": 81.8, "film_principal_strains": [0.0073, -0.0144], "angle_as_laid_between_film_shortest_in_plane_bond_and_face_shortest_repeat_degrees": 23.5, "k_mesh": [4, 3, 1], "electron_barrier_with_HSE06_edges_eV": 0.74, "ceramic_HSE06_gap_on_its_mesh_eV": 5.07, "barrier_range_over_the_middle_atoms_eV": 0.51, "barrier_definition": "The bulk's HSE06 conduction edge, lined up on the electrostatic potential at the slab's middle atoms, less the slab's r²SCAN+rVV10 Fermi level. The range is the span of those atoms' line-ups. That span is between single sites of a thin, relaxed slab, and isn't the mean's error. In 173 test designs the innermost atoms alone moved the mean by at most about 0.25 eV.", "bulk_HSE06_and_r2SCAN_edges_seconds_on_16_CPUs": 8, "crystals": ["LiNbO₃ is indexed in R3c, with a = 5.114 Å, c = 13.845 Å, as DFT relaxed it. It started from the Crystallography Open Database's entry 2101175, which PET-MAD relaxed first."], "structure_relaxed_by_PET_MAD": {"cell_angstrom": [[-7.495, 0.0, 0.0], [-1.03, -10.909, 0.0], [0.0, 0.0, 28.566]], "elements": ["O", "O", "O", "O", "O", "O", "Li", "Li", "Li", "Li", "Nb", "Nb", "Nb", "Nb", "O", "O", "O", "O", "O", "O", "O", "O", "O", "O", "O", "O", "Li", "Li", "Li", "Li", "Nb", "Nb", "Nb", "Nb", "O", "O", "O", "O", "O", "O", "O", "O", "O", "O", "O", "O", "Li", "Li", "Li", "Li", "Nb", "Nb", "Nb", "Nb", "O", "O", "O", "O", "O", "O", "O", "O", "O", "O", "O", "O", "Li", "Li", "Li", "Li", "Nb", "Nb", "Nb", "Nb", "O", "O", "O", "O", "O", "O", "Cu", "Cu", "Cu", "Cu", "Cu", "Cu", "Cu", "Cu", "Cu", "Cu", "Cu", "Cu", "Cu", "Cu", "Cu", "Cu", "Cu", "Cu", "Cu", "Cu", "Cu", "Cu", "Cu", "Cu", "Cu", "Cu", "Cu", "Cu", "Cu", "Cu", "Cu", "Cu", "Cu", "Cu", "Cu", "Cu", "Cu", "Cu", "Cu", "Cu", "Cu", "Cu", "Cu", "Cu", "Cu", "Cu", "Cu", "Cu", "Cu", "Cu", "Cu", "Cu", "Cu", "Cu", "Cu", "Cu", "Cu", "Cu", "Cu", "Cu"], "positions_angstrom": [[-5.148, -4.038, 5.5], [-5.663, -9.493, 5.5], [-1.636, -0.36, 5.59], [-2.151, -5.815, 5.59], [-7.332, -2.372, 5.725], [-7.847, -7.826, 5.725], [-7.872, -4.988, 6.167], [-8.387, -10.443, 6.167], [-4.017, -5.349, 6.216], [-4.532, -10.804, 6.216], [-1.603, -1.906, 6.498], [-2.118, -7.36, 6.498], [-5.532, -2.584, 6.416], [-6.047, -8.039, 6.416], [-3.589, -1.994, 6.51], [-4.104, -7.449, 6.51], [-5.825, -0.501, 7.259], [-6.34, -5.956, 7.259], [-1.396, -3.874, 7.388], [-1.911, -9.328, 7.388], [-1.102, -1.205, 8.132], [-1.617, -6.659, 8.132], [-5.934, -3.222, 8.112], [-6.449, -8.677, 8.112], [-3.88, -4.878, 8.302], [-4.396, -10.332, 8.302], [-4.112, -2.791, 9.195], [-4.627, -8.245, 9.195], [-7.661, -2.682, 9.07], [-8.176, -8.136, 9.07], [-5.894, -5.2, 8.887], [-6.409, -10.655, 8.887], [-2.092, -4.782, 8.903], [-2.608, -10.237, 8.903], [-7.602, -4.854, 9.646], [-8.118, -10.308, 9.646], [-2.247, -3.182, 9.888], [-2.762, -8.636, 9.888], [-4.833, -1.161, 9.973], [-5.348, -6.616, 9.973], [-5.119, -3.886, 10.606], [-5.627, -9.347, 10.596], [-1.997, -0.439, 10.677], [-2.518, -5.89, 10.676], [-7.34, -2.114, 10.951], [-7.858, -7.582, 10.955], [-7.911, -5.406, 11.407], [-8.454, -10.82, 11.438], [-4.331, -5.455, 11.476], [-3.807, -0.005, 11.446], [-1.832, -2.076, 11.56], [-2.352, -7.528, 11.569], [-5.592, -2.421, 11.614], [-6.094, -7.876, 11.6], [-3.612, -2.11, 12.219], [-4.135, -7.563, 12.215], [-5.766, -0.433, 12.435], [-6.285, -5.897, 12.436], [-1.321, -3.95, 12.398], [-1.872, -9.371, 12.488], [-1.148, -1.191, 13.231], [-1.691, -6.701, 13.236], [-6.006, -3.153, 13.334], [-6.456, -8.599, 13.324], [-3.901, -4.82, 13.487], [-4.394, -10.265, 13.521], [-3.881, -2.58, 14.14], [-4.436, -8.026, 14.145], [-7.784, -2.558, 14.304], [-8.198, -8.082, 14.222], [-5.867, -5.127, 14.052], [-6.335, -10.591, 14.043], [-2.036, -4.812, 13.869], [-2.541, -10.276, 13.959], [-7.654, -4.994, 14.761], [-8.085, -10.233, 14.74], [-2.179, -3.246, 14.899], [-2.771, -8.757, 15.114], [-4.745, -1.126, 15.076], [-5.276, -6.536, 15.097], [-10.581, -14.239, 16.855], [-11.71, -16.45, 16.95], [-9.454, -7.717, 16.8], [-10.655, -9.919, 16.85], [-11.866, -12.047, 16.84], [-13.093, -14.348, 16.961], [-14.223, -16.488, 16.96], [-11.972, -7.712, 16.945], [-13.137, -9.866, 16.981], [-14.341, -12.154, 16.875], [-8.045, -14.286, 16.967], [-9.244, -16.475, 16.782], [-14.466, -7.77, 16.972], [-8.104, -9.951, 16.831], [-9.368, -12.086, 16.928], [-9.305, -13.539, 18.956], [-10.476, -15.695, 18.926], [-8.206, -6.974, 18.902], [-9.366, -9.176, 18.917], [-10.607, -11.333, 18.915], [-11.785, -13.526, 18.93], [-12.988, -15.727, 18.989], [-10.667, -7.002, 18.95], [-11.865, -9.163, 18.968], [-13.088, -11.365, 18.962], [-14.291, -13.525, 18.976], [-7.998, -15.741, 18.952], [-13.179, -7.001, 18.997], [-14.397, -9.187, 18.976], [-8.08, -11.355, 18.925], [-8.032, -12.792, 21.01], [-9.238, -14.974, 21.01], [-6.915, -6.246, 21.01], [-8.12, -8.428, 21.01], [-9.325, -10.61, 21.01], [-10.531, -12.792, 21.01], [-11.736, -14.974, 21.01], [-9.413, -6.246, 21.01], [-10.618, -8.428, 21.01], [-11.824, -10.61, 21.01], [-13.029, -12.792, 21.01], [-14.234, -14.974, 21.01], [-11.911, -6.246, 21.01], [-13.117, -8.428, 21.01], [-14.322, -10.61, 21.01], [-10.502, -14.247, 23.066], [-11.707, -16.428, 23.066], [-9.384, -7.701, 23.066], [-10.589, -9.883, 23.066], [-11.794, -12.065, 23.066], [-13.0, -14.247, 23.066], [-14.205, -16.428, 23.066], [-11.882, -7.701, 23.066], [-13.088, -9.883, 23.066], [-14.293, -12.065, 23.066], [-8.003, -14.247, 23.066], [-9.209, -16.428, 23.066], [-14.38, -7.701, 23.066], [-8.091, -9.883, 23.066], [-9.296, -12.065, 23.066]]}, "structure_relaxed_by_DFT": {"cell_angstrom": [[-7.495, 0.0, 0.0], [-1.03, -10.909, 0.0], [0.0, 0.0, 28.566]], "elements": ["O", "O", "O", "O", "O", "O", "Li", "Li", "Li", "Li", "Nb", "Nb", "Nb", "Nb", "O", "O", "O", "O", "O", "O", "O", "O", "O", "O", "O", "O", "Li", "Li", "Li", "Li", "Nb", "Nb", "Nb", "Nb", "O", "O", "O", "O", "O", "O", "O", "O", "O", "O", "O", "O", "Li", "Li", "Li", "Li", "Nb", "Nb", "Nb", "Nb", "O", "O", "O", "O", "O", "O", "O", "O", "O", "O", "O", "O", "Li", "Li", "Li", "Li", "Nb", "Nb", "Nb", "Nb", "O", "O", "O", "O", "O", "O", "Cu", "Cu", "Cu", "Cu", "Cu", "Cu", "Cu", "Cu", "Cu", "Cu", "Cu", "Cu", "Cu", "Cu", "Cu", "Cu", "Cu", "Cu", "Cu", "Cu", "Cu", "Cu", "Cu", "Cu", "Cu", "Cu", "Cu", "Cu", "Cu", "Cu", "Cu", "Cu", "Cu", "Cu", "Cu", "Cu", "Cu", "Cu", "Cu", "Cu", "Cu", "Cu", "Cu", "Cu", "Cu", "Cu", "Cu", "Cu", "Cu", "Cu", "Cu", "Cu", "Cu", "Cu", "Cu", "Cu", "Cu", "Cu", "Cu", "Cu"], "positions_angstrom": [[-5.148, -4.038, 5.5], [-5.663, -9.493, 5.5], [-1.636, -0.36, 5.59], [-2.151, -5.815, 5.59], [-7.332, -2.372, 5.725], [-7.847, -7.826, 5.725], [-7.872, -4.988, 6.167], [-8.387, -10.443, 6.167], [-4.017, -5.349, 6.216], [-4.532, -10.804, 6.216], [-1.603, -1.906, 6.498], [-2.118, -7.36, 6.498], [-5.532, -2.584, 6.416], [-6.047, -8.039, 6.416], [-3.589, -1.994, 6.51], [-4.104, -7.449, 6.51], [-5.825, -0.501, 7.259], [-6.34, -5.956, 7.259], [-1.396, -3.874, 7.388], [-1.911, -9.328, 7.388], [-1.102, -1.205, 8.132], [-1.617, -6.659, 8.132], [-5.934, -3.222, 8.112], [-6.449, -8.677, 8.112], [-3.88, -4.878, 8.302], [-4.396, -10.332, 8.302], [-4.112, -2.791, 9.195], [-4.627, -8.245, 9.195], [-7.661, -2.682, 9.07], [-8.176, -8.136, 9.07], [-5.894, -5.2, 8.887], [-6.409, -10.655, 8.887], [-2.092, -4.782, 8.903], [-2.608, -10.237, 8.903], [-7.602, -4.854, 9.646], [-8.118, -10.308, 9.646], [-2.247, -3.182, 9.888], [-2.762, -8.636, 9.888], [-4.833, -1.161, 9.973], [-5.348, -6.616, 9.973], [-5.119, -3.885, 10.566], [-5.63, -9.344, 10.563], [-1.988, -0.449, 10.637], [-2.51, -5.893, 10.635], [-7.348, -2.133, 10.909], [-7.861, -7.588, 10.915], [-7.947, -5.358, 11.461], [-8.473, -10.806, 11.464], [-4.318, -5.428, 11.473], [-3.804, 0.018, 11.472], [-1.831, -2.084, 11.605], [-2.347, -7.516, 11.614], [-5.613, -2.409, 11.594], [-6.119, -7.869, 11.59], [-3.626, -2.106, 12.199], [-4.145, -7.551, 12.207], [-5.767, -0.433, 12.397], [-6.282, -5.897, 12.407], [-1.378, -3.928, 12.431], [-1.901, -9.355, 12.463], [-1.123, -1.177, 13.175], [-1.658, -6.651, 13.179], [-5.996, -3.157, 13.272], [-6.481, -8.598, 13.277], [-3.914, -4.842, 13.583], [-4.425, -10.303, 13.539], [-3.995, -2.622, 14.106], [-4.529, -8.07, 14.134], [-7.713, -2.522, 14.286], [-8.186, -8.03, 14.232], [-5.846, -5.158, 14.052], [-6.364, -10.621, 14.059], [-2.028, -4.743, 14.013], [-2.565, -10.236, 13.988], [-7.624, -4.824, 14.738], [-8.121, -10.211, 14.711], [-2.238, -3.115, 14.851], [-2.806, -8.702, 15.042], [-4.949, -1.226, 15.009], [-5.449, -6.627, 15.08], [-10.579, -14.234, 16.82], [-11.723, -16.443, 16.888], [-9.449, -7.692, 16.768], [-10.65, -9.909, 16.839], [-11.833, -12.036, 16.861], [-13.076, -14.33, 16.936], [-14.22, -16.465, 16.936], [-11.958, -7.717, 16.928], [-13.128, -9.869, 16.937], [-14.325, -12.149, 16.863], [-8.045, -14.28, 16.933], [-9.266, -16.461, 16.779], [-14.454, -7.748, 16.911], [-8.093, -9.924, 16.802], [-9.359, -12.071, 16.887], [-9.304, -13.536, 18.912], [-10.481, -15.693, 18.894], [-8.19, -6.978, 18.876], [-9.364, -9.166, 18.872], [-10.588, -11.332, 18.911], [-11.789, -13.523, 18.904], [-12.983, -15.731, 18.952], [-10.669, -6.996, 18.914], [-11.861, -9.165, 18.935], [-13.084, -11.36, 18.93], [-14.289, -13.526, 18.946], [-8.002, -15.735, 18.921], [-13.179, -6.998, 18.956], [-14.39, -9.181, 18.931], [-8.074, -11.352, 18.893], [-8.031, -12.804, 20.972], [-9.237, -14.985, 20.972], [-6.914, -6.258, 20.972], [-8.119, -8.44, 20.972], [-9.324, -10.622, 20.972], [-10.53, -12.804, 20.972], [-11.735, -14.985, 20.972], [-9.412, -6.258, 20.972], [-10.617, -8.44, 20.972], [-11.823, -10.622, 20.972], [-13.028, -12.804, 20.972], [-14.234, -14.985, 20.972], [-11.91, -6.258, 20.972], [-13.116, -8.44, 20.972], [-14.321, -10.622, 20.972], [-10.501, -14.258, 23.028], [-11.706, -16.44, 23.028], [-9.383, -7.713, 23.028], [-10.588, -9.894, 23.028], [-11.794, -12.076, 23.028], [-12.999, -14.258, 23.028], [-14.204, -16.44, 23.028], [-11.881, -7.713, 23.028], [-13.086, -9.894, 23.028], [-14.292, -12.076, 23.028], [-8.002, -14.258, 23.028], [-9.208, -16.44, 23.028], [-14.379, -7.713, 23.028], [-8.09, -9.894, 23.028], [-9.295, -12.076, 23.028]]}, "run_times": ["search of a film's placings with PET-MAD (140 atoms): 182 s on 16 vCPUs (AMD EPYC).", "r²SCAN+rVV10 relaxation of a slab, 5 runs (60 to 140 atoms): 56 to 755 s each on 16 vCPUs (AMD EPYC, Intel Xeon).", "r²SCAN+rVV10 levels of a slab (140 atoms): 187 s on 16 vCPUs (AMD EPYC)."]}